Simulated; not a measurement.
{"formula": "HfAuGa", "space_group": "F-43m", "property": "effective masses", "method": {"name": "r²SCAN without spin–orbit coupling or phonons, as the bare bands' conductivity masses, averaged over each edge's carriers at 300 K", "program": "The DFT code and BoltzTraP2 26.3.1", "known_error": "In our tests against HSE06 with spin–orbit coupling, r²SCAN's mean masses were 8% off for the electrons of 12 semiconductors and 13% off for the holes of nine, which were mostly too light."}, "notes": ["The distance to the next band is the least at one k-point, among the states within 0.1 eV of the edge.", "Spin–orbit coupling on its heavy atoms can change the masses markedly.", "Spin–orbit coupling splits a degenerate valence top, and in our tests on nine cubic crystals made the holes' density-of-states mass 1.8 times lighter.", "The remaining notes are on the crystal's structure and ground state.", "In an intermetallic compound, boride, carbide or silicide of a transition metal, the gap in r²SCAN can be too wide as well as too narrow.", "With spin–orbit coupling a gap in r²SCAN is usually too narrow, so it needn't be nearer the real one than the gap without."], "caution": "The crystal's structure or ground state is in some doubt; see the notes after the results.", "values": {"electron_mass_mₑ": 0.45, "electron_density_of_states_mass_mₑ": 1.2, "effective_density_of_conduction_states_at_300_K_per_cm3": 3.3e+19, "conduction_bottom_at": "X", "distance_to_the_next_conduction_band_eV": 1.26, "hole_mass_mₑ": 0.91, "hole_density_of_states_mass_mₑ": 4.5, "effective_density_of_valence_states_at_300_K_per_cm3": 2.4e+20, "valence_top_at": "Γ", "distance_to_the_next_valence_band_eV": 0.0}, "structure": {"cell": {"a": 6.225}, "sites": [["Hf", "4a", 0, 0, 0], ["Au", "4c", 0.25, 0.25, 0.25], ["Ga", "4b", 0.5, 0.5, 0.5]], "relaxed_in": "r²SCAN", "starting_structure": "a calculated one from the Alexandria database"}, "ground_state": {"method": "r²SCAN", "program": "dft", "energy_above_hull_meV_per_atom": 15, "magnetic_order": "none"}, "notes_on_the_results": {"notes": ["Three bands meet at the valence top.", "The remaining notes are on the crystal's structure and ground state.", "The crystal lies 15 meV per atom above another structure of this formula, one from our own calculations in space group P6_3mc."]}, "run_times": {"this_property": ["r²SCAN single point with band energies, 7 runs (3 atoms, 7×7×7 k-mesh): from 6 s (bands at 45 k-points) to 12 s (bands at 320 k-points) on 4 vCPUs (AMD EPYC), summing to 61 s.", "BoltzTraP2, band interpolation and Boltzmann transport (3 atoms, 4 bands, 661 irreducible k-points): 42 s on 4 vCPUs (Intel Xeon).", "Together these used 6.9 vCPU-minutes."]}}